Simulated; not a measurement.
{"formula": "Ca3Pd8Sb", "space_group": "R3m", "property": "plasma frequency and Fermi velocity", "method": {"name": "r²SCAN", "program": "The DFT code and BoltzTraP2 26.3.1", "known_error": "In our tests on 28 metals, its plasma frequencies missed the measured ones by 13% in the median and were mostly too high, most of all in the magnets Fe and FeSn, at 1.7 and 2.6 times the measured."}, "notes": ["BoltzTraP2 interpolated the bands from 663 irreducible k-points. The sums over the Fermi surface are at 300 K, without spin–orbit coupling. The plasma frequency is Drude's, unscreened. All electrons are taken to have one mean free path λ, which isn't calculated. Correlations that make electrons heavier are left out."], "structure": {"cell": {"a": 5.431, "c": 26.477}, "sites": [["Ca", "3a", 0, 0, 0], ["Ca", "3a", 0, 0, 0.1307], ["Ca", "3a", 0, 0, 0.5176], ["Pd", "3a", 0, 0, 0.3159], ["Pd", "3a", 0, 0, 0.8172], ["Pd", "9b", 0.1651, 0.8349, 0.4018], ["Pd", "9b", 0.1665, 0.8335, 0.8997], ["Sb", "3a", 0, 0, 0.6493]], "relaxed_in": "r²SCAN", "starting_structure": "a calculated one from the Alexandria database"}, "values": {"plasma_frequency_eV": 2.86, "rms_fermi_velocity_1e5_m_per_s": 3.2, "resistivity_times_mean_free_path_1e-16_ohm_m2": 20.4, "lowest_plasma_frequency_eV": 2.43, "highest_plasma_frequency_eV": 3.05, "resistivity_times_mean_free_path_along_best_axis_1e-16_ohm_m2": 17.8, "resistivity_times_mean_free_path_along_worst_axis_1e-16_ohm_m2": 28.9}, "ground_state": {"method": "r²SCAN", "program": "dft", "energy_above_hull_meV_per_atom": 92, "magnetic_order": "none"}, "notes_on_the_results": {"notes": ["The plasma frequency is 3.05 eV in the ab plane and 2.43 along c, with a root mean square of 2.86. On their own k-mesh, these sums have 0.57 states per eV and atom at the Fermi level.", "The resistivity times λ is 17.8 × 10⁻¹⁶ Ω m² in the ab plane and 28.9 along c, with a harmonic mean of 20.4."]}, "run_times": {"this_property": ["r²SCAN single point with band energies (12 atoms, 196 k-points, bands at 48 k-points): 1.8 min on 4 vCPUs (Intel Xeon).", "r²SCAN single point with band energies, 6 runs (12 atoms, 196 k-points): from 29 s (bands at 98 k-points) to 2.1 min (bands at 663 k-points) on 16 vCPUs (Intel Xeon), summing to 6.8 min.", "BoltzTraP2, band interpolation and Boltzmann transport, 4 runs (12 atoms, 8 bands): from 2 s (48 irreducible k-points) to 4 s (663 irreducible k-points) on 4 vCPUs (AMD EPYC), summing to 10 s.", "Together these used 1.9 vCPU-hours."]}}